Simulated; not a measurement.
{"formula": "C7H8AgN3O4", "space_group": "P-1", "property": "band gap", "method": {"name": "HSE06, without phonons or spin–orbit coupling, but for the values that name the coupling", "program": "dft", "known_error": "In our tests on crystals of molecules or rare-gas atoms, HSE06's gap was 2 to 4.6 eV narrower than our G₀W₀'s and 3.8 narrower than one measured band gap, though 0.3 above one edge of absorption."}, "notes": ["HSE06's band edges were sought on its k-mesh, at points where the ground state's bands lie at or near their edges, and where its own levels pointed to a narrower gap. So a place that symmetry doesn't fix is usually taken from those bands, and is only rough.", "Coordinates of k are in the reciprocal axes of the conventional cell."], "structure": {"cell": {"a": 7.805, "b": 7.908, "c": 8.685, "alpha": 106.73, "beta": 113.23, "gamma": 101.25}, "sites": [["Ag", "2i", 0.1801, 0.3503, 0.4396], ["C", "2i", 0.04, 0.4144, 0.7111], ["C", "2i", 0.1246, 0.6922, 0.9501], ["C", "2i", 0.1832, 0.3608, 0.8237], ["C", "2i", 0.2272, 0.1948, 0.7443], ["C", "2i", 0.268, 0.0629, 0.8343], ["C", "2i", 0.2594, 0.6436, 0.0743], ["C", "2i", 0.2893, 0.4756, 0.0112], ["O", "2i", 0.2753, 0.0183, 0.5226], ["O", "2i", 0.3536, 0.1066, 0.2734], ["O", "2i", 0.399, 0.6974, 0.7159], ["O", "2i", 0.4301, 0.6543, 0.4715], ["N", "2i", 0.0137, 0.5776, 0.772], ["N", "2i", 0.2343, 0.1755, 0.5944], ["N", "2i", 0.5103, 0.2523, 0.3625], ["H", "2i", 0.0613, 0.6798, 0.4313], ["H", "2i", 0.1488, 0.9246, 0.7467], ["H", "2i", 0.1033, 0.8256, 0.9939], ["H", "2i", 0.3056, 0.0423, 0.4281], ["H", "2i", 0.4055, 1.0395, 0.8474], ["H", "2i", 0.2762, 0.1123, 0.9683], ["H", "2i", 0.3418, 0.7371, 0.2182], ["H", "2i", 0.3975, 0.4365, 0.1053]], "relaxed_in": "r²SCAN+rVV10", "starting_structure": "a measured one from the Crystallography Open Database"}, "values": {"band_gap_eV": 4.03, "gap_type": "indirect", "valence_top_at": "zone-boundary point k = (0.5, −0.5, 0)", "conduction_bottom_at": "near k = (0.02, 0.59, −0.35)", "least_direct_gap_eV": 4.1, "least_direct_gap_at": "near k = (−0.28, 0.53, 0.03)", "band_gap_with_spin_orbit_eV": 4.01}, "ground_state": {"method": "r²SCAN+rVV10", "program": "dft", "energy_above_hull_meV_per_atom": 460, "band_gap_eV": 2.92, "magnetic_order": "none"}, "notes_on_the_results": {"notes": ["The gap with spin–orbit coupling is HSE06's, less the 0.02 eV that the coupling takes from the gap in r²SCAN on this structure.", "The remaining notes are on the crystal's structure and ground state.", "Its volume ends 6% smaller than in the measured structure from which it began. The calculation leaves out thermal and zero-point expansion."]}, "run_times": {"this_property": ["HSE06 single point with band energies (46 atoms, 3×3×3 k-mesh, bands at 11 k-points): 24 s on 32 vCPUs (AMD EPYC).", "r²SCAN single point, 2 runs (46 atoms): 9 s (3×3×3 k-mesh) and 15 s (100 k-points) on 16 vCPUs (AMD EPYC).", "r²SCAN single point with band energies, 2 runs (46 atoms, 3×3×3 k-mesh): 15 s (bands at 126 k-points) and 18 s (bands at 68 k-points) on 16 vCPUs (AMD EPYC).", "r²SCAN+SOC single point with band energies (46 atoms, 3×3×3 k-mesh, with a search for the band edges over many further k-points): 26 s on 16 vCPUs (AMD EPYC).", "Together these used 35 vCPU-minutes.", "Of these, the runs added for a study of the band edges with spin–orbit coupling (methods run: r²SCAN, r²SCAN+SOC) used 22 vCPU-minutes.", "A calculation may also rest on runs that weren't added for it."]}}